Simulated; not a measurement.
{"formula": "TlScGeSe3", "space_group": "P2_1/m", "property": "band gap", "method": {"name": "HSE06, without phonons or spin–orbit coupling, but for the values that name the coupling", "program": "dft", "known_error": "In our tests on 150 semiconductors to which it gave 1 to 4 eV, HSE06 missed the measured gap by 0.3 eV on average, and was up to about 1 eV too narrow in ionic ones."}, "notes": ["HSE06's band edges were sought on its k-mesh, at points where the ground state's bands lie at or near their edges, and where its own levels pointed to a narrower gap. So a place that symmetry doesn't fix is usually taken from those bands, and is only rough.", "The change that spin–orbit coupling makes to the gap is from HSE06 made self-consistent with it.", "Coordinates of k are in the reciprocal axes of the conventional cell."], "values": {"band_gap_eV": 1.36, "gap_type": "indirect", "valence_top_at": "near k = (0.5, 0.09, −0.5)", "conduction_bottom_at": "near k = (0.16, 0, 0.17)", "least_direct_gap_eV": 1.66, "least_direct_gap_at": "zone-boundary point k = (0.5, 0, −0.5)", "band_gap_with_spin_orbit_eV": 1.32, "least_direct_gap_with_spin_orbit_eV": 1.62}, "structure": {"cell": {"a": 8.301, "b": 3.856, "c": 10.505, "beta": 108.2}, "sites": [["Tl", "2e", 0.2315, 0.25, 0.2735], ["Sc", "2e", 0.6336, 0.25, 0.1547], ["Ge", "2e", 0.1335, 0.25, 0.5579], ["Se", "2e", 0.1226, 0.25, 0.7894], ["Se", "2e", 0.6075, 0.25, 0.8952], ["Se", "2e", 0.6526, 0.25, 0.4194]], "relaxed_in": "r²SCAN+rVV10", "starting_structure": "a calculated one from the Open Quantum Materials Database"}, "ground_state": {"method": "r²SCAN+rVV10", "program": "dft", "energy_above_hull_meV_per_atom": 11, "band_gap_eV": 1.07, "band_gap_with_spin_orbit_eV": 1.02, "magnetic_order": "none"}, "run_times": {"this_property": ["HSE06 single point with band energies, 2 runs (12 atoms): 21 s (12 k-points, bands at 3 k-points) and 66 s (48 k-points, bands at 8 k-points) on 16 vCPUs (Intel Xeon).", "HSE06+SOC single point with band energies (12 atoms, 12 k-points, bands at 3 k-points): 84 s on 32 vCPUs (Intel Xeon).", "Together these used 68 vCPU-minutes."]}}